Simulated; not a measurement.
{"property": "how strain changes a hop's barrier", "host": "hexagonal La2O3", "formula": "La2O3", "defect": "an interstitial Ar", "symbol": "Ar_i", "method": "Plane-wave PAW DFT, in a supercell of 120 sites with one k-point away from Γ, Gaussian smearing of 0.01 eV and no symmetry, at 0 K and without vibrations, dispersion or spin–orbit coupling. The starts are the lowest form and the highest saddle of the lowest path for long-range travel that a search with elastic bands had found in r²SCAN, without strain and with an older build. r²SCAN relaxed the atoms to 0.005 eV/Å without strain, and to 0.01 at each strain of the series. The saddle, to twice those forces, came from a minimum-mode search that tested its curvature and order once but not its ends, and was mostly followed by relaxations across that mode and our own Newton steps along it. HSE06 and PBEsol each moved the atoms again, without strain. Each method has its own lattice and elastic constants, and its cutoff's middle is 570 eV in r²SCAN, 510 eV in HSE06 and 510 eV in PBEsol. Each relaxed cell was searched for lower electronic states. A strained one starts from the unstrained structure and magnetic order, so another form may come lower under strain. Dipoles come from the stress less the perfect supercell's, averaged over the defect's own symmetry.", "known_error": "This kind missed its check against measurements. The main methods missed five measured migration volumes, all small, by 93% of their mean size on average. Only one was in a host with a gap, germanium, where r²SCAN has the right sign but over twice the size. No saddle's anisotropy was checked. A migration volume can depend on the supercell's size, mostly in oxides and Ge. In r²SCAN a larger supercell changed 13 of 77 migration volumes by over 10% and 0.5 Å³, with a median of 19% among those. Ten of them were among the 32 in oxides, and two among the five in Ge.", "definitions": "Strain and stress are positive in tension. The conventional cell's a lies along x and its b in the plane of x and y, and tensors are listed as xx, yy, zz, yz, xz and xy. The elastic dipole is minus the formation energy's slope in the strain, with the atoms' chemical potentials fixed. The relaxation volume is that energy's slope in the pressure, where 1 Å³ is 6.24 meV/GPa. It's the crystal's change of volume at a fixed number of sites. An atom's listed neighbours are only its nearest, and may leave out bonds that are over about a tenth longer. The barrier is the saddle's energy over the lowest form's, which needn't lie beside it, and leaves out the defect's formation. The migration dipole is the saddle's less the mean over the lowest form's orientations, and a positive migration volume means that pressure raises the barrier. Under biaxial strain the crystal is a film on the named plane with a free face, and under uniaxial stress a bar along the named direction with free sides, both by linear elasticity. Slopes are for the printed orientation under each equivalent plane or direction. The series takes at each sign the one that lowers the energy most, as if the defect could turn, and does so for the form and the saddle separately, so it gives the easiest copy of this hop, which needn't be enough for long-range travel. The barrier's slopes hold only while a strain splits the lowest form's orientations by less than kT.", "notes": ["The search for this path had a lower r²SCAN barrier in a larger supercell, so the barrier here, and any rate from it, probably depends on the cell's size.", "Another form lay within 0.15 eV of the lowest, and could fall below it under strain.", "This charge needn't be the stable one at a given Fermi level.", "Without strain, one such path runs only within one plane, or any equivalent one, and the search found none as low that spreads further."], "host_crystal": {"space_group": "P-3m1", "a_b_c_Å": {"r²SCAN": [3.935, 3.935, 6.127], "HSE06": [3.919, 3.919, 6.139], "PBEsol": [3.906, 3.906, 6.041]}, "volume_per_atom_Å3": {"r²SCAN": 16.43, "HSE06": 16.33, "PBEsol": 15.97}, "bulk_modulus_GPa": {"r²SCAN": 116, "HSE06": 117, "PBEsol": 117}, "elastic_constants_in_r²SCAN_GPa": {"C11": 212, "C12": 127, "C13": 85, "C14": 31, "C24": -31, "C33": 134, "C44": 64, "C56": 31, "C66": 43}, "band_gap_eV": {"r²SCAN": 4.23, "HSE06": 5.28, "PBEsol": 3.77}, "gap_under_pressure_meV_per_GPa": {"r²SCAN": 1.8, "HSE06": 5.2, "PBEsol": 2.1}}, "lowest_form": {"charge": 0, "net_spin_μB": 0, "structure_in_r²SCAN": {"point_group_within_0.1_Å": "-3m", "in_words": "One Ar lies between the sites, with 6 O at 2.59 Å and 6 La at 2.85 to 2.86 Å.", "nearest_atoms_Å": ["Ar 0.00 0.00 0.00", "O 2.08 1.20 -0.98", "O 0.00 -2.40 -0.96", "O 0.00 2.40 0.96", "O -2.08 1.20 -0.98", "O -2.08 -1.20 0.98", "O 2.08 -1.20 0.98", "La -2.06 -1.20 -1.58", "La 2.06 1.20 1.58", "La -2.06 1.20 1.58", "La 2.06 -1.20 -1.58", "La 0.00 -2.39 1.58", "La 0.00 2.39 -1.58"]}, "Bader_charges_and_volumes_in_r²SCAN": "Ar -0.05 e and 14.3 Å³; the perfect host's La +2.09 e and 18.8 Å³; the perfect host's O -1.39 e and 14.8 Å³", "elastic_dipole_eV": {"r²SCAN": [15.7, 15.7, 6.3, 0.0, 0.0, 0.0], "HSE06": [15.9, 15.9, 6.7, 0.0, 0.0, 0.0], "PBEsol": [15.2, 15.2, 5.6, 0.0, 0.0, 0.0]}, "relaxation_volume_Å3": {"r²SCAN": 13.5, "HSE06": 14.0, "PBEsol": 12.3}}, "saddle": {"charge": 0, "net_spin_μB": 0, "structure_in_r²SCAN": {"point_group_within_0.1_Å": "-1", "in_words": "One Ar lies between the sites, with 2 O at 2.56 Å, 2 La at 2.67 Å, 4 O at 2.96 to 2.97 Å and 2 La at 3.44 Å. One O lies between the sites, with 3 La at 2.34 to 2.36 Å, 1 Ar at 2.56 Å, 1 La at 2.57 Å and 1 O at 2.75 Å. A second has the same distances. A site of O, which in the perfect crystal has 4 neighbours at a mean 2.39 Å, is empty, with 2 La at 2.40 to 2.42 Å, 1 La at 2.85 Å and 1 La at 3.20 Å from its middle. A second has the same distances. The host's other largest moves are La by 0.77 Å, La by 0.77 Å, O by 0.44 Å and O by 0.43 Å.", "nearest_atoms_Å": ["O 1.05 -0.63 -2.25", "O -1.05 0.63 2.25", "Ar 0.00 0.00 0.00", "La 1.01 -2.88 -1.59", "La -1.01 2.88 1.59", "La 1.02 -0.59 -4.61", "La 2.99 0.53 -1.60", "La -1.02 0.59 4.61", "La -2.99 -0.53 1.60", "La -1.18 0.65 -2.30", "La 1.18 -0.65 2.30", "O 1.05 -2.63 0.88", "O -1.05 2.63 -0.88", "O 2.80 0.41 0.88", "O -2.80 -0.41 -0.88", "O -3.33 1.88 3.15", "O 3.33 -1.88 -3.16", "O 1.38 1.84 3.18", "O -1.38 -1.84 -3.19"]}, "Bader_charges_and_volumes_in_r²SCAN": "Ar -0.04 e and 19.4 Å³; O -1.35 e and 12.4 Å³; O -1.35 e and 12.4 Å³", "elastic_dipole_eV": {"r²SCAN": [21.8, 15.3, 33.8, -1.7, 2.1, -3.7], "HSE06": [22.7, 16.0, 34.0, -1.6, 2.0, -4.0], "PBEsol": [21.2, 14.9, 33.7, -1.8, 2.3, -3.6]}, "relaxation_volume_Å3": {"r²SCAN": 39.0, "HSE06": 38.8, "PBEsol": 38.6}}, "hop": {"largest_moves_between_its_ends": "Ar by (-1.5, -2.5, 0.0) Å", "barrier_eV": {"r²SCAN": 0.9, "HSE06": 0.64, "PBEsol": 1.01}, "migration_dipole_eV": {"r²SCAN": [6.0, -0.4, 27.4, -1.7, 2.1, -3.7], "HSE06": [6.8, 0.1, 27.3, -1.6, 2.0, -4.0], "PBEsol": [6.1, -0.3, 28.0, -1.8, 2.3, -3.6]}, "migration_volume_Å3": {"r²SCAN": 25.5, "HSE06": 24.8, "PBEsol": 26.3}, "slopes_of_the_barrier": {"meV_per_%_of_biaxial_strain": {"(0 0 1)": {"r²SCAN": 294, "HSE06": 261, "PBEsol": 305}}, "meV_per_%_of_strain_under_uniaxial_stress": {"[1 0 0]": {"r²SCAN": -10, "HSE06": -26, "PBEsol": -4}, "[1 1 0]": {"r²SCAN": 156, "HSE06": 152, "PBEsol": 157}, "[0 1 0]": {"r²SCAN": 23, "HSE06": 6, "PBEsol": 28}}}, "classical_rates_with_an_assumed_prefactor_of_1e13_per_s": {"at_400_°C": {"log10_of_hops_per_s": {"r²SCAN": 6.3, "HSE06": 8.2, "PBEsol": 5.4}, "factor_at_1_GPa_of_pressure": {"r²SCAN": 0.064, "HSE06": 0.07, "PBEsol": 0.059}, "range_of_the_methods_in_decades": 2.8}}}, "agreement_of_the_methods": "Each of the defect's volumes and slopes has 3 methods. Of the 7 that aren't close to zero, they agree on every sign, and their range is a median 12% of the largest size.", "series_in_r²SCAN": {"hydrostatic_pressure": {"volume_change_%": [-1.5, 0.0, 1.5], "pressure_GPa": [1.79, 0.0, -1.68], "lowest_form": {"change_in_formation_energy_meV": [146, 0, -147], "mean_distance_from_Ar_to_its_6_nearest_O_Å": [2.579, 2.589, 2.6]}, "saddle": {"change_in_formation_energy_meV": [430, 0, -417], "mean_distance_from_Ar_to_its_2_nearest_O_Å": [2.538, 2.564, 2.59]}, "barrier_eV": [1.185, 0.901, 0.631]}, "biaxial_strain_on_(0 0 1)": {"strain_%": [-2.0, -1.0, 0.0, 1.0, 2.0], "stress_GPa": [-5.02, -2.41, 0.0, 2.2, 4.2], "volume_change_per_unit_strain": 0.73, "lowest_form": {"change_in_formation_energy_meV": [454, 231, 0, -238, -486], "mean_distance_from_Ar_to_its_6_nearest_O_Å": [2.551, 2.569, 2.589, 2.611, 2.636]}, "saddle": {"change_in_formation_energy_meV": [-170, -73, 0, 43, 42], "mean_distance_from_Ar_to_its_2_nearest_O_Å": [2.583, 2.571, 2.564, 2.559, 2.562]}, "barrier_eV": [0.276, 0.597, 0.901, 1.182, 1.429]}, "uniaxial_stress_along_[1 0 0]_unless_another_is_named": {"strain_%": [-1.0, 0.0, 1.0], "stress_GPa": [-0.89, 0.0, 0.87], "volume_change_per_unit_strain": 0.14, "lowest_form": {"change_in_formation_energy_meV": [40, 0, -37], "mean_distance_from_Ar_to_its_6_nearest_O_Å": [2.586, 2.589, 2.593]}, "saddle": {"direction": ["[1 1 0]", null, "[1 0 0]"], "change_in_formation_energy_meV": [-117, 0, -66], "mean_distance_from_Ar_to_its_2_nearest_O_Å": [2.574, 2.564, 2.568]}, "barrier_eV": [0.745, 0.901, 0.872]}}, "run_times": ["r²SCAN relaxation and search for lower states of the perfect supercell, in the DFT code (120 atoms): 177 s on 8 vCPUs (AMD EPYC).", "r²SCAN relaxation and search for lower states, in the DFT code (121 atoms): 261 s on 8 vCPUs (AMD EPYC).", "r²SCAN relaxations and searches for lower states under strain of the perfect supercell, in the DFT code, 4 runs (120 atoms): 315 to 698 s each on 8 vCPUs (AMD EPYC).", "r²SCAN relaxations and searches for lower states under strain, in the DFT code (121 atoms): 2,973 s on 8 vCPUs (Intel Xeon).", "r²SCAN saddle search and search for lower states, in the DFT code (121 atoms): 2,400 s on 8 vCPUs (Intel Xeon).", "r²SCAN saddle searches and searches for lower states under strain, in the DFT code (121 atoms): 2,062 s on 8 vCPUs (AMD EPYC).", "HSE06 relaxation and search for lower states of the perfect supercell, in the DFT code (120 atoms): 48 s on one H200.", "HSE06 relaxation and search for lower states, in the DFT code (121 atoms): 31 s on one H100.", "HSE06 saddle search and search for lower states, in the DFT code (121 atoms): 32 s on one H100.", "PBEsol relaxation and search for lower states of the perfect supercell, in the DFT code (120 atoms): 154 s on 8 vCPUs (AMD EPYC).", "PBEsol relaxation and search for lower states, in the DFT code (121 atoms): 196 s on 8 vCPUs (AMD EPYC).", "PBEsol saddle search and search for lower states, in the DFT code (121 atoms): 129 s on 8 vCPUs (AMD EPYC)."]}